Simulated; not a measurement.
{"formula": "CaYGa", "space_group": "Cmcm", "property": "Bader charges", "method": {"name": "r²SCAN, with Bader's analysis of an all-electron density by linearised augmented plane waves (LAPW), on the structure that was relaxed by PAW", "program": "The DFT code, after a first analysis in the DFT code", "known_error": "LAPW is used since a first analysis by PAW showed a very flat density between the atoms. There a small change of the density can create, remove or multiply the electrons outside the atoms, and the DFT code warns that even a small error or strain can change an atom's charge by over 1 e. We give no figure for LAPW's own error, and these values are for one functional, one volume and one k-mesh, and for its default basis. A larger basis can still change or remove a faint maximum."}, "notes": ["A Bader charge is not an oxidation state: in a salt it's usually smaller, and in an alloy it also counts how the atoms share the space.", "Our own script averages the atoms' charges, and gives any maximum of the density on a bond between two like atoms of a non-metal or metalloid to those atoms.", "Electrons between the atoms, as in an electride, count as an atom's unless the density has a maximum there."], "caution": "The crystal's structure or ground state is in some doubt; see the notes after the results.", "values": {"mean_charges_e": {"Ca": 0.94, "Y": 0.74, "Ga": -1.68}, "mean_basin_volumes_Å3": {"Ca": 24.9, "Y": 33.5, "Ga": 32.1}}, "structure": {"cell": {"a": 4.298, "b": 20.719, "c": 4.066}, "sites": [["Ca", "4c", 0, 0.19, 0.25], ["Y", "4c", 0, 0.4278, 0.25], ["Ga", "4c", 0, 0.0391, 0.25]], "relaxed_in": "r²SCAN", "starting_structure": "a calculated one from the Alexandria database"}, "ground_state": {"method": "r²SCAN", "program": "dft", "energy_above_hull_meV_per_atom": 56, "magnetic_order": "ferromagnetic", "kind_of_order_is_decided_in_this_method": false}, "notes_on_the_results": {"notes": ["LAPW finds no maxima of the density that belong to no atom, but a small change of the density could create some.", "A run by PAW on the same build, with a cutoff of 700 eV, has no electrons outside the atoms, and the same charges within 0.03 e.", "The LAPW run was spin-polarised, and its cell of 6 atoms ended with an absolute magnetisation of 1.20 μB, for the first analysis's 1.20. Its warning lost_moment compares with the moments that it began with.", "The remaining notes are on the crystal's structure and ground state.", "Another structure of this formula, one from Alexandria in space group Pnma, lies 35 meV per atom below the crystal.", "The magnetic order is undecided, since a rougher run with opposed spins, which are slight within the atomic spheres, ended near or below parallel spins and wasn't followed up. DFT often gives a metal weak moments that the real one lacks, so this one's may not be real."]}, "run_times": {"this_property": ["r²SCAN single point with Bader charges (6 atoms, 480 k-points, spin-polarised): 14 min on 4 vCPUs (Intel Xeon).", "r²SCAN all-electron LAPW single point with Bader charges (6 atoms, 480 k-points, spin-polarised): 11 min on 16 vCPUs (Intel Xeon).", "r²SCAN single point with Bader charges (6 atoms, 480 k-points, spin-polarised, 700 eV cutoff): 87 s on 16 vCPUs (Intel Xeon).", "Together these used 4.3 vCPU-hours."]}}